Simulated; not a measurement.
{"formula": "V(BF4)2", "space_group": "C2/m", "property": "lattice thermal conductivity", "of": {"temperature_K": 600}, "method": {"name": "the phonons' Boltzmann equation with three-phonon, four-phonon and isotope scattering but none by spins, and wave-like tunnelling between branches, on forces from r²SCAN+U+rVV10", "program": "The DFT code, phono3py 4.13 and FourPhonon 1.3, with our own scripts for the force constants", "known_error": "In our tests near 300 K, some in PBEsol, crystals that were too anharmonic for this method or had imaginary modes came out at 0.3 to 4 times the measured value."}, "notes": ["The crystal is taken as perfectly ordered, and any mixing of its elements on one kind of site, as in a solid solution, would usually lower the conductivity, and greatly if their masses differ widely.", "The forces are those of the ferromagnetic state that was calculated, at 0 K. Heat that the spins carry is left out, and so is their scattering of phonons. That scattering would lower the lattice's part, above all where the spins are disordered. In our test at 300 K, MnF₂, MnO and MnTe, and NiO and Fe₂O₃ with a U, came out at 0.7 to 1.4 times their measured conductivities, but Cr₂O₃ at 3.4 times.", "An element's sites are numbered in the order in which the structure lists them.", "Wavevectors q are in the reciprocal axes of the conventional cell.", "The remaining notes are on the crystal's structure and ground state.", "In our tests on five chlorides and bromides, the gap in r²SCAN with a U was up to 1.5 eV too narrow. We have tested no fluoride, whose gap may be several eV too narrow.", "r²SCAN+U+rVV10 can choose the wrong magnetic order, or give one to a crystal that really has none."], "caution": "Some of these results are doubtful; see the notes after them.", "structure": {"cell": {"a": 9.36, "b": 5.703, "c": 4.84, "beta": 102.56}, "sites": [["V", "2a", 0, 0, 0], ["B", "4i", 0.1997, 0, 0.6707], ["F", "4i", 0.1616, 0, 0.3708], ["F", "4i", 0.3462, 0, 0.7625], ["F", "8j", 0.13, 0.1951, 0.7719]], "relaxed_in": "r²SCAN+U+rVV10 (U = 1 eV on V)", "starting_structure": "a calculated one from the Alexandria database"}, "values": {"conductivity_W_per_m_K": null}, "ground_state": {"method": "r²SCAN+U+rVV10", "program": "dft", "energy_above_hull_meV_per_atom": 37, "magnetic_order": "ferromagnetic", "kind_of_order_is_decided_in_this_method": false}, "notes_on_the_results": {"notes": ["The conductivity isn't settled, since the calculation gives its phonons a mean width of 17.7% of their frequencies, counting none as over 100%, which is too wide for the method, whose limit is 8%. That width may be the method's error, since the crystal has stiff bonds, with phonons up to 1333 cm⁻¹, and where such bonds swing, as in a molecular ion, this method can overstate four-phonon scattering. Without four-phonon scattering, whose calculated rates are unsure once they are so high, the mean width would be 5.3%. The fitted force constants give no imaginary phonon.", "Much of the heat would pass by tunnelling between modes, which this method overestimates in a crystal of weakly bound layers, chains or molecules. The solution itself came to 0.96 W/(m K), as a mean over directions. That and the figures below may be far off, and count as no values. In our tests, crystals that were too anharmonic mostly came out at 0.4 to 0.9 times their measured conductivities, but CuI at 4 times. The force constants were fitted to the forces in 128 randomly displaced supercells, with Born charges found by perturbation theory with PBEsol+U, on the crystal as relaxed in that, with a U of 2.4 eV on V.", "By direction, the solution came to 0.95 W/(m K) along a, 0.56 along b and 1.45 along c, and its principal values are 0.56, 0.87 and 1.46. The lowest lies along b. The lowest isn't settled, since much of it is tunnelling between modes, which this method overestimates across weakly bound layers or chains. The middle principal value, 0.87, may be too high, since 65% of it is tunnelling between modes, which this method overestimates across weakly bound chains or molecules.", "The heat capacity is 3.16 MJ/(m³ K). In displacements as large as classical thermal motion's, the cubic forces are 21% of the harmonic ones. The strongest bonds set that figure, which says little of a loosely held atom. Over all the modes, most of which carry little heat, the phonons' widths are on average 17.7% of their frequencies, and would be 5.3% without four-phonon scattering. Four-phonon collisions make 46% of the scattering of those that carry the heat.", "Half of the heat is carried by phonons below 49 cm⁻¹, and nine tenths below 1025, in a spectrum that reaches 1333 and whose widest gap runs from 596 to 765. Half is carried by free paths of over 1.8 nm, in modes that hold 1.2% of the heat capacity. Half is carried by phonons that are faster than 2.6 km/s, and half by those that live longer than 0.73 ps. These medians follow whichever modes still carry the heat, so more scattering can raise them.", "By frequency, in steps of 200 cm⁻¹ from zero, the shares of the heat are 75, 8, 3, 0, 2 and 9%, with 3% above 1200. By branch, counted from the lowest at each wavevector, the first 6 carry 18, 27, 23, 2, 1 and 1%, and the other 27 together 28%.", "These are the 8 modes with the largest shares of the heat on this mesh of 810 wavevectors, each with its number of equivalent wavevectors, its frequency, speed and lifetime, and their joint share: branch 2 at q = (1/5, 0, 0), ×2, 20 cm⁻¹, 4.1 km/s, 7.1 ps, 4.2%; branch 2 at q = (1/5, 1/9, 0), ×4, 24 cm⁻¹, 3.9 km/s, 2.9 ps, 2.6%; branch 3 at q = (1/5, 0, −1/9), ×2, 45 cm⁻¹, 4.7 km/s, 3.2 ps, 2.5%; branch 3 at q = (0, 0, 1/9), ×2, 41 cm⁻¹, 5.1 km/s, 2.4 ps, 2.4%; branch 3 at q = (1/5, 0, 0), ×2, 24 cm⁻¹, 4.1 km/s, 3.5 ps, 2.1%; branch 3 at q = (0, 1/9, 1/9), ×4, 46 cm⁻¹, 4.6 km/s, 1.4 ps, 1.8%; branch 2 at q = (0, 0, 1/9), ×2, 20 cm⁻¹, 3.1 km/s, 4.5 ps, 1.7%; branch 3 at q = (1/5, 1/9, 0), ×4, 29 cm⁻¹, 3.8 km/s, 1.9 ps, 1.6%. The modes nearest Γ also stand for the longer waves that the mesh misses, so their shares, and those of the lowest frequencies, depend on the mesh. The four-phonon rates are sampled at random, so the lifetime and share of a mode that is scattered mostly that way can be far off.", "It would be 53% higher without four-phonon scattering, 1% higher with one isotope of each element, and the same by relaxation times, which treat every collision as resisting the flow. Tunnelling between modes gives 55% of it, or 0.53 W/(m K), which is left out of the shares of the heat above. Our own correction for the longest sound waves, which phono3py's mesh samples poorly, gives 6% of the conductivity. In grains of 100 nm, whose walls scatter every phonon, it is 0.94 W/(m K), or 98% as much. That includes 0.53 W/(m K) of tunnelling, which was calculated again with the walls' scattering added to the modes' widths. Of the heat in those grains, tunnelling aside, half is carried below 50 cm⁻¹ and nine tenths below 1027, and the lowest three branches carry 66%. Tunnelling isn't calculated again for the mean values without four-phonon scattering and with one isotope of each element, but is held at 0.53 W/(m K).", "By the fitted force constants, the lowest optical mode at Γ is 90 cm⁻¹, with 97% of its kinetic energy on F (48% on F2 and 42% on F3); and the lowest mode of the waves that double the cell, at the zone-boundary point q = (1, 0, 0), is 29 cm⁻¹, moving the atoms mostly along b, with 89% of its kinetic energy on F (41% on F2 and 26% on F3) and 11% on B. Under 40 cm⁻¹ the fit can be off by tens of cm⁻¹, and can hide a weak instability. A mode can be low because its atoms are heavy, so these shares needn't show which atom is held most loosely.", "At 600 K its phonons are strongly damped. Heat then also shifts their frequencies, which is left out, and can change the value by a third or more. The widths and the four-phonon share may be too high, and the conductivity too low, since the crystal has stiff bonds, with phonons up to 1333 cm⁻¹, and where such bonds swing, as in a molecular ion, this method can overstate four-phonon scattering.", "A separate calculation of its harmonic spectrum, by frozen waves, found no imaginary mode at its own wavevectors.", "The remaining notes are on the crystal's structure and ground state.", "The crystal's relaxation moved far from the starting structure.", "The crystal lies 37 meV per atom above another structure of this formula, one built by analogy with a form of HgB₂F₈, in space group C2/c.", "The magnetic order is undecided, since the lowest states are too close to rank with confidence."]}, "run_times": {"this_property": ["Drawing of randomly displaced supercells: 2 s on 4 vCPUs (AMD EPYC).", "r²SCAN+U+rVV10 single point, 132 runs (spin-polarised): from 7 s (33 atoms, 2×2×2 k-mesh) to 47 s (55 atoms, 12 k-points) on 16 vCPUs, summing to 29 min.", "PBEsol+U single point (11 atoms, 72 k-points, spin-polarised): 10 s on 4 vCPUs (AMD EPYC).", "PBEsol+U relaxation, 2 runs (11 atoms, spin-polarised): 11 s (60 k-points, 2 steps) and 80 s (72 k-points, 27 steps) on 4 vCPUs (AMD EPYC).", "PBEsol+U relaxation (11 atoms, 216 k-points, spin-polarised, 2 steps): 12 s on 16 vCPUs (AMD EPYC).", "PBEsol+U single point with band energies, 2 runs (11 atoms, 216 k-points, spin-polarised): 9 s (bands at 36 k-points) and 17 s (bands at 117 k-points) on 16 vCPUs (AMD EPYC).", "PBEsol+U DFPT permittivity and Born charges with their ground state (11 atoms, 60 k-points, further k-points of its own for the field's response, spin-polarised): 16 s on 16 vCPUs (AMD EPYC).", "phono3py and FourPhonon, phonon Boltzmann transport with three-phonon scattering and randomly sampled four-phonon processes, after a fit of force constants to given forces (11 atoms, 810 three-phonon q-points): 6.0 min on 16 vCPUs (AMD EPYC).", "Together these used 9.6 vCPU-hours."]}}